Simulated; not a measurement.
{"material": "GeI₂ on HfNBr", "family": "stacked monolayers of unlike semiconductors", "design": {"first": "HfNBr", "second": "GeI2"}, "what": "The band offsets of one monolayer on another. The barrier for an electron is the second sheet's conduction edge less the first's, and for a hole the first's valence edge less the second's. Where a sheet's two faces are of different elements, the one named last faces the other sheet. A polar sheet's free structure may be given either way up. No sheet's stability was tested. Structures are Cartesian, in Å.", "method": "Each free sheet is relaxed in r²SCAN+rVV10 within its structure type, after a rough relaxation in PBEsol. Its band edges against the vacuum are HSE06's, with r²SCAN's shift by spin–orbit coupling. A slightly strained common cell, relaxed in r²SCAN+rVV10, adds the dipole that joining makes. It stands for a twisted or incommensurate stack, on which the spacing and binding depend. The sheets' mixing of states and screening of each other are left out, as are excitons, and an alloy is one ordered cell. All is in VASP, without spin polarisation.", "check_against_measurements": {"summary": "No barrier for electrons was scored against a measurement in this family. Five between dichalcogenides of Mo, W or Pt were missed by 0.07 eV on average (Baranowski 2017, Li 2021, Catanzaro 2023, Zhao 2024, Zhang 2025). The one that was found for another sheet, from MoS₂ into BN, is converted from two measurements for holes that disagree (Xing 2020, Huberich 2026), and the calculation is 1.3 eV under their mean. The barrier for holes failed its check, mostly through doubtful measurements that it missed by up to 2.8 eV, as from WSe₂ into SnS₂ (Zribi 2019). It was 0.4 to 0.5 eV too small into BN from three dichalcogenides (Ulstrup 2019, Sushko 2020, Magorrian 2022), and 0.4 too large from MoSe₂ into PbI₂ (Xiao 2020). From WS₂ into GaS it is 0.97 eV, against 0.58 for stoichiometric GaS and 0.92 for a sulphur-poor film (Lu 2021). The least change below is a guess from those misses. No binding energy was checked.", "properties": {"barrier for electrons": {"bar": "unchecked", "least_change_taken_as_resolved": "0.6 eV"}}, "failed": {"barrier for holes": "an error in a change of 1.12 eV, against a bar of 0.35 and 1.07 for predicting no change, mostly through three doubtful measurements among nine"}}, "caution": "Some of these results are doubtful; see the notes after them.", "first": {"name": "HfNBr", "formula": "HfNBr", "structure_type": "like β-ZrNCl", "edges_against_the_facing_vacuum_eV": {"r2SCAN": {"valence": -6.532, "conduction": -4.19}, "HSE06": {"valence": -6.974, "conduction": -3.95}, "HSE06_with_spin_orbit_shift": {"valence": -6.949, "conduction": -3.977}}, "edges_in_this_cell's_zone": ["0.17 Å⁻¹ from Γ", "K"], "gap_eV": 2.972, "least_direct_gap_eV": 3.448, "vacuum_rise_from_far_to_facing_side_eV": 0.0, "before_relaxing": {"symbols": ["Br", "Hf", "N", "N", "Hf", "Br"], "cell": [[3.62, 0.0, 0.0], [-1.81, 3.135012, 0.0], [0.0, 0.0, 20.620879]], "positions": [[1.81, 1.045004, 7.0], [0.0, 0.0, 9.010439], [-0.0, 2.090008, 9.460439], [0.0, 0.0, 11.160439], [-0.0, 2.090008, 11.610439], [1.81, 1.045004, 13.620879]]}, "relaxed": {"symbols": ["Br", "Hf", "N", "N", "Hf", "Br"], "cell": [[3.603052, 0.0, 0.0], [-1.801526, 3.120334, 0.0], [0.0, 0.0, 20.526347]], "positions": [[1.801526, 1.040111, 7.0], [0.0, -0.0, 8.972012], [0.0, 2.080223, 9.402258], [0.0, -0.0, 11.124088], [0.0, 2.080223, 11.554334], [1.801526, 1.040111, 13.526347]]}}, "second": {"name": "GeI2", "formula": "GeI2", "structure_type": "octahedra, like CdI₂", "edges_against_the_facing_vacuum_eV": {"r2SCAN": {"valence": -6.037, "conduction": -3.591}, "HSE06": {"valence": -6.323, "conduction": -3.517}, "HSE06_with_spin_orbit_shift": {"valence": -6.225, "conduction": -3.56}}, "edges_in_this_cell's_zone": ["0.31 Å⁻¹ from Γ", "Γ"], "gap_eV": 2.665, "least_direct_gap_eV": 3.06, "vacuum_rise_from_far_to_facing_side_eV": -0.0, "before_relaxing": {"symbols": ["I", "Ge", "I"], "cell": [[3.7037, 0.0, 0.0], [-1.85185, 3.207498, 0.0], [0.0, 0.0, 16.922763]], "positions": [[-0.0, 2.138332, 7.0], [0.0, 0.0, 8.461381], [1.85185, 1.069166, 9.922763]]}, "relaxed": {"symbols": ["I", "Ge", "I"], "cell": [[4.22701, 0.0, 0.0], [-2.113505, 3.660698, 0.0], [0.0, 0.0, 17.496438]], "positions": [[-0.0, 2.440465, 7.0], [-0.0, 0.0, 8.748219], [2.113505, 1.220233, 10.496438]]}}, "alignment": "type II, with electrons in HfNBr and holes in GeI₂, 2.22 eV apart", "barriers_from_first_into_second_eV": {"electron": 0.441, "hole": -0.749}, "stack": {"principal_strains": [[0.008, 0.008], [-0.0078, -0.0078]], "spacing_A": 3.628, "rigid_binding_meV_per_A2": 11.72, "rise_of_second_sheet_by_the_dipole_eV": 0.024, "before_relaxing": {"symbols": ["Br", "Hf", "N", "N", "Hf", "Br", "Br", "Hf", "N", "N", "Hf", "Br", "Br", "Hf", "N", "N", "Hf", "Br", "Br", "Hf", "N", "N", "Hf", "Br", "I", "Ge", "I", "I", "Ge", "I", "I", "Ge", "I"], "cell": [[7.263979, 0.0, 0.0], [-3.631989, 6.29079, 0.0], [0.0, 0.0, 27.532785]], "positions": [[1.815995, 1.048465, 7.0], [0.0, 0.0, 8.972012], [-0.0, 2.09693, 9.402258], [0.0, 0.0, 11.124088], [-0.0, 2.09693, 11.554334], [1.815995, 1.048465, 13.526347], [-0.0, 4.193859, 7.0], [-1.815995, 3.145395, 8.972012], [-1.815995, 5.242325, 9.402258], [-1.815995, 3.145395, 11.124088], [-1.815995, 5.242325, 11.554334], [-0.0, 4.193859, 13.526347], [5.447984, 1.048465, 7.0], [3.631989, 0.0, 8.972012], [3.631989, 2.09693, 9.402258], [3.631989, 0.0, 11.124088], [3.631989, 2.09693, 11.554334], [5.447984, 1.048465, 13.526347], [3.631989, 4.193859, 7.0], [1.815995, 3.145395, 8.972012], [1.815995, 5.242325, 9.402258], [1.815995, 3.145395, 11.124088], [1.815995, 5.242325, 11.554334], [3.631989, 4.193859, 13.526347], [2.731326, 0.17, 20.532785], [3.941989, 2.26693, 18.784566], [1.520663, 2.26693, 17.036347], [-0.900663, 2.26693, 20.532785], [0.31, 4.36386, 18.784566], [-2.111326, 4.363859, 17.036347], [2.731326, 4.36386, 20.532785], [0.31, 0.17, 18.784566], [5.152652, 0.17, 17.036347]]}, "relaxed": {"symbols": ["Br", "Hf", "N", "N", "Hf", "Br", "Br", "Hf", "N", "N", "Hf", "Br", "Br", "Hf", "N", "N", "Hf", "Br", "Br", "Hf", "N", "N", "Hf", "Br", "I", "Ge", "I", "I", "Ge", "I", "I", "Ge", "I"], "cell": [[7.263979, 0.0, 0.0], [-3.631989, 6.29079, 0.0], [0.0, 0.0, 27.635833]], "positions": [[1.815933, 1.048585, 7.000019], [5.1e-05, -0.000288, 8.962079], [-0.000586, 2.096689, 9.385087], [4.5e-05, -0.000756, 11.101232], [-0.000389, 2.096897, 11.523359], [1.818242, 1.038203, 13.481364], [-8.5e-05, 4.193802, 7.000071], [5.448042, 3.145929, 8.962213], [-1.815921, 5.242969, 9.384925], [5.448088, 3.147424, 11.101662], [-1.815928, 5.242679, 11.524513], [0.002273, 4.194519, 13.497514], [5.447877, 1.048352, 7.0], [3.631925, -0.00041, 8.962167], [3.632244, 2.096794, 9.385206], [3.632337, -0.001046, 11.10157], [3.632018, 2.096973, 11.522708], [5.451618, 1.058094, 13.470877], [3.632018, 4.193797, 7.000042], [1.815754, 3.145409, 8.962304], [1.816236, 5.241833, 9.385037], [1.815244, 3.144995, 11.102076], [1.816069, 5.241762, 11.523877], [3.624223, 4.193615, 13.488906], [2.730257, 0.17201, 20.635833], [3.941123, 2.267014, 18.877226], [1.518619, 2.276667, 17.111282], [-0.901839, 2.264544, 20.635637], [0.310575, 4.365649, 18.873512], [-2.105267, 4.364788, 17.105859], [2.73339, 4.364092, 20.6354], [0.31109, 0.169948, 18.876757], [5.14854, 0.158734, 17.120303]]}}, "notes_on_the_results": {"warnings": ["One barrier is too near zero for this method to settle the type of alignment."]}, "run_times": ["r²SCAN+rVV10 relaxation of a free sheet in VASP, on 9×9 k-points (6 atoms): 407 s on 16 vCPUs (AMD EPYC).", "r²SCAN and HSE06 bands of a free sheet in VASP, on 18×18 k-points (6 atoms): 1,938 s on 16 vCPUs (AMD EPYC).", "r²SCAN bands of a free sheet with spin–orbit coupling in VASP, on 36×36 k-points (6 atoms): 774 s on 16 vCPUs (AMD EPYC).", "r²SCAN+rVV10 relaxation of a free sheet in VASP, on 8×8 k-points (3 atoms): 462 s on 16 vCPUs (AMD EPYC).", "r²SCAN and HSE06 bands of a free sheet in VASP, on 12×12 k-points (3 atoms): 121 s on 16 vCPUs (AMD EPYC).", "r²SCAN bands of a free sheet with spin–orbit coupling in VASP, on 24×24 k-points (3 atoms): 313 s on 16 vCPUs (AMD EPYC).", "r²SCAN+rVV10 search for the stack's spacing in VASP, on 3×3 k-points (33 atoms): 1,075 s on 16 vCPUs (AMD EPYC).", "r²SCAN+rVV10 relaxation of the stack in VASP, on 3×3 k-points (33 atoms): 1,677 s on 16 vCPUs (AMD EPYC).", "r²SCAN+rVV10 energy and dipole of the stack in VASP, on 3×3 k-points (33 atoms): 664 s on 16 vCPUs (Intel Xeon).", "r²SCAN+rVV10 energy and dipole of the stack's lower sheet in VASP, on 3×3 k-points (24 atoms): 502 s on 16 vCPUs (Intel Xeon).", "r²SCAN+rVV10 energy and dipole of the stack's upper sheet in VASP, on 3×3 k-points (9 atoms): 256 s on 16 vCPUs (AMD EPYC)."]}